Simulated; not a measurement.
{"formula": "MnPt2Te6", "space_group": "C2/m", "property": "magnetic ground state among collinear orders", "method": {"name": "r²SCAN+rVV10", "program": "dft", "known_error": "On metals of V to Ni other than oxides and halides in our tests, it told rightly whether a magnet has a net moment or is an antiferromagnet in 82 of 96, made strong magnets' net moments 14% too large on average, and gave moments to 13 of 22 that have no magnetic order. Its competing phases and elements may have used any of our builds. Put on one zero, their energies agreed within 0.13 meV per atom in nine of ten, but about one magnetic run in fifty ended in another state."}, "notes": ["The moments are spins alone, and a site's is that within a sphere whose radius is about 0.4 of its atom's shortest bond.", "A label such as Te1 counts that element's sites, in the structure's order.", "The values with spin–orbit coupling rest on a further run, with no atom moved and the spins started along c. All the others leave it out.", "The polarisation is averaged over about 0.1 eV.", "Moments that are too large can reverse the polarisation's sign, as they do in iron.", "In our tests, without rVV10, r²SCAN made most magnetic metals' net moments too large, a few by over half. A weak moment can be several times too large, and even a large one may not be real."], "caution": "Some of these results are doubtful; see the notes after them.", "structure": {"cell": {"a": 12.263, "b": 3.958, "c": 10.942, "beta": 113.1}, "sites": [["Mn", "2a", 0, 0, 0], ["Pt", "4i", 0.3343, 0, 0.6663], ["Te", "4i", 0.0044, 0, 0.252], ["Te", "4i", 0.3253, 0, 0.4181], ["Te", "4i", 0.3353, 0, 0.9133]], "relaxed_in": "r²SCAN+rVV10", "starting_structure": "a calculated one from the Alexandria database"}, "values": {"magnetic_order": "ferromagnetic", "kind_of_order_is_decided_in_this_method": true, "net_moment_μB_per_formula_unit": 3.28, "magnetisation_T": 0.16, "site_moments_μB": {"Mn": 3.69, "Te1": -0.07, "Te3": -0.14}, "spin_polarisation_at_fermi_level_percent": 63, "with_spin_orbit": {"sizes_of_spin_moments_μB": {"Mn": 3.72}, "net_spin_moment_μB_per_formula_unit": 3.44}, "without_it_on_the_same_k_points": {"sizes_of_spin_moments_μB": {"Mn": 3.69}, "net_spin_moment_μB_per_formula_unit": 3.34}, "list_of_orders": [{"order": "parallel spins", "energy_meV_per_magnetic_atom": 0}, {"order": "spins opposed in none of the Mn–Mn pairs at 3.96 Å, all at 6.44 Å and all at 10.40 Å", "energy_meV_per_magnetic_atom": 7.0}, {"order": "spins opposed in none of the Mn–Mn pairs at 3.96 Å, none at 6.44 Å and half at 10.40 Å", "energy_meV_per_magnetic_atom": 7.0}, {"order": "spins opposed in none of the Mn–Mn pairs at 3.96 Å, none at 6.44 Å and all at 10.40 Å", "energy_meV_per_magnetic_atom": 15.3}, {"order": "spins opposed in all of the Mn–Mn pairs at 3.96 Å, half at 6.44 Å and half at 10.40 Å", "energy_meV_per_magnetic_atom": 42}]}, "ground_state": {"method": "r²SCAN+rVV10", "program": "dft", "energy_above_hull_meV_per_atom": 35}, "notes_on_the_results": {"notes": ["By their coarse meshes of k-points, the list's energies can be several meV off.", "This is the lowest state found from six collinear starts. The list's distances and energies, per Mn, are from rougher runs with fewer k-points, on the structure relaxed from parallel spins. With the two compared states relaxed and with the full k-points, the best other state lies 6.0 meV per Mn higher. The list leaves out further states, from +32 up.", "Spin–orbit coupling takes the ground state's density of states at the Fermi level from 0.28 to 0.34 per eV per atom."]}}